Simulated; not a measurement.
{"formula": "Dy5Ge3B", "space_group": "P6_3/mcm", "property": "Bader charges", "method": {"name": "r²SCAN, with Bader's analysis of the density", "program": "our DFT code", "known_error": "In our tests on ten compounds of lanthanides with 4f in the core, our DFT code's charge on the lanthanide was 0.03 to 0.08 e higher than VASP's, and no other element's differed by more."}, "notes": ["Sites are numbered by element in the order of the structure's list, and are given only where an element's atoms differ by 0.05 e or more.", "A Bader charge is not an oxidation state: in a salt it's usually smaller, and in an alloy it also counts how the atoms share the space.", "Our own script averages the atoms' charges, and gives any maximum of the density on a bond between two like atoms of a non-metal or metalloid to those atoms.", "Electrons between the atoms, as in an electride, count as an atom's unless the density has a maximum there.", "The remaining notes are on the crystal's structure and ground state.", "Dy is calculated as trivalent, with its 4f electrons held in the core, so their moment and levels are left out. Its PAW file is pslibrary's, regenerated with an added f projector that was set by agreement with VASP."], "values": {"mean_charges_e": {"Dy": 1.46, "Ge": -1.87, "B": -1.69}, "charges_of_unlike_sites_e": {"Dy1": 1.4, "Dy2": 1.51}, "mean_basin_volumes_Å3": {"Dy": 17.9, "Ge": 31.7, "B": 18.6}}, "structure": {"cell": {"a": 8.559, "c": 6.409}, "sites": [["Dy", "4d", "1/3", "2/3", 0], ["Dy", "6g", 0.2366, 0, 0.25], ["Ge", "6g", 0.5992, 0, 0.25], ["B", "2b", 0, 0, 0]], "relaxed_in": "r²SCAN", "starting_structure": "a calculated one from the Materials Project"}, "ground_state": {"method": "r²SCAN", "program": "our DFT code", "energy_above_hull_meV_per_atom": 152, "magnetic_order_without_4f_moments": "none"}, "run_times": {"this_property": ["Our DFT code, r²SCAN single point with Bader charges (18 atoms, 288 k-points): 19 s on 16 vCPUs (AMD EPYC)."]}}